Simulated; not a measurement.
{"formula": "Rb2RuBr2Cl4", "space_group": "I4/mmm", "property": "refractive index and optical absorption", "method": {"name": "r²SCAN+rVV10 by independent particles, moved to HSE06's gap, without excitons, local fields, phonons or spin–orbit coupling", "program": "dft", "known_error": "We have no test on magnets, and in our tests on 54 other crystals with direct gaps over 1.2 eV, it missed the refractive index measured below the gap by 3% on average."}, "notes": ["The onsets share the error of HSE06's gap. In our one test on a magnet of a 4d or 5d metal HSE06's gap was about 2 eV wider than the measured one, and in 44 magnetic insulators of 3d metals it missed by 0.7 eV on average.", "The remaining notes are on the crystal's structure and ground state.", "Without a U, the gap in r²SCAN+rVV10 of a compound with moments on an open d shell can be several times too narrow.", "r²SCAN+rVV10 can choose the wrong magnetic order, or give one to a crystal that really has none."], "caution": "Some of these results are doubtful; see the notes after them.", "values": {"refractive_index_at_long_wavelengths": 2.04, "electronic_permittivity": 4.15, "refractive_index_at_589_nm": 1.87, "refractive_index_at_589_nm_by_polarisation": {"across c": 1.93, "along c": 1.84}, "birefringence_at_long_wavelengths": 0.124, "birefringence_at_589_nm": 0.76, "abbe_number": null, "onset_of_direct_absorption_at_1_per_μm_eV": 1.84, "onset_above_band_gap_eV": 0.25, "onset_of_direct_absorption_at_10_per_μm_eV": 1.89, "direct_absorption_at_589_nm_per_μm": 0.58, "efficiency_of_an_ideal_solar_cell_0.5_μm_thick_by_direct_absorption_percent": 15.4}, "structure": {"cell": {"a": 7.066, "c": 10.043}, "sites": [["Rb", "4d", 0, 0.5, 0.25], ["Ru", "2a", 0, 0, 0], ["Br", "4e", 0, 0, 0.2488], ["Cl", "8h", 0.2335, 0.2335, 0]], "relaxed_in": "r²SCAN+rVV10", "starting_structure": "a calculated one from the Alexandria database"}, "ground_state": {"method": "r²SCAN+rVV10", "program": "dft", "energy_above_hull_meV_per_atom": 3, "magnetic_order": "antiferromagnetic"}, "notes_on_the_results": {"notes": ["Every transition is moved up by 1.32 eV, which makes the least direct gap 1.65 eV, as in HSE06. The band gap in HSE06 is 1.59 eV, and without phonons nothing is absorbed between the two.", "The transition across r²SCAN+rVV10's least direct gap is forbidden or nearly so: its Kane energy 2|p|²/m is under 0.01 eV. No transition at that point up to 3.0 eV higher has a mean Kane energy of 1 eV.", "Some polarisation reaches 1 per μm at 1.82 eV, and each has done so by 2.40 eV. But they don't all reach it at once until 2.77 eV. By axis, it is first reached at 1.83 eV across c and 1.84 eV along c.", "Up to 9 eV, the mean ε₂, smoothed by 0.1 eV, has 6 peaks, of which the lowest in energy and the most prominent are 2.0 at 1.9 eV, 2.2 at 3.1 eV, 3.8 at 5.0 eV and 2.8 at 6.9 eV.", "Light of 589 nm lies above the direct gap, so the index there is the real part of a complex one, which we haven't tested and which can change fast with the wavelength. The mean index doesn't rise from 656 nm to 486, where it is 2.77 and 1.97, so it has no Abbe number.", "The mean indices, the absorption, its onsets and the efficiency are from n and k averaged over the three principal polarisations, whose permittivities are the eigenvalues of the complex tensor. The electronic permittivity is the mean of those eigenvalues in the static limit, and so needn't be the mean index squared. At 589 nm the three polarisations have indices of 1.45, 1.96 and 2.21, and coefficients 4πk/λ of 1.7, 0.04 and 0.03 per μm. The calculated state has less symmetry than the space group, so the principal polarisations aren't those that the space group singles out, and this spectrum is that of one domain. A figure across c is from ε averaged over that plane. The onsets that are given for single polarisations are for linear ones, which needn't be these. Where the polarisations differ much, a real film or powder can be far from their mean, depending on its grains' size and orientation.", "Sunlight (AM1.5G) offers 26.0 mA/cm² above the band gap of 1.59 eV, of which a film 500 nm thick on a mirror, with no reflection at its front, absorbs 13.1 by direct transitions. With only the radiative loss of a perfect absorber with that gap, a film's efficiency would be 15.4%. That is as uncertain as the absorption near the edge.", "The shift exceeds the gap that it corrects, so the strength of the absorption near the edge is uncertain. Where that absorption is strong, the index is uncertain too, even at long wavelengths. A first run for the transitions at the least direct gap, which isn't listed, settled in another electronic state. It was repeated from the ground state's saved density, and its time includes finding that density again. That density is from an SCF without the optical output, with a smearing of 0.05 eV, starting moments of up to 1.36 μB (the ground state's reach 1.36) and the setting algorithm: direct_min, after 3 other starts had missed the state. The listed iterations are the optical run's alone. In a magnet one shift for all transitions is crude, and those within an ion's own shell, which colour many such crystals, are missing. Its magnetic order, with its orbitals, has less symmetry than the given structure, and so adds to any difference between polarisations. Domains, or warmth, would average that part out.", "The order of its spins splits polarisations that the given structure makes alike, so the spread of the onsets is unsure, and the birefringence may owe something to that order.", "The remaining notes are on the crystal's structure and ground state.", "The ground state leaves out spin–orbit coupling, which is strong on Ru, and can change or remove the moments, and with them the order and any gap."]}, "run_times": {"this_property": ["HSE06 single point with band energies (18 atoms, 15 k-points, bands at 7 k-points, spin-polarised): 40 s on 16 vCPUs (Intel Xeon).", "r²SCAN+rVV10 single point with independent-particle optics (18 atoms, 108 k-points, 176 bands, k·p interpolation between the k-points, spin-polarised): 2.4 min on 16 vCPUs (Intel Xeon).", "r²SCAN+rVV10 single point with independent-particle optics (18 atoms, 108 k-points, 1 k-point for the optics, 34 empty bands, spin-polarised): 16 min on 16 vCPUs (Intel Xeon).", "Together these used 4.9 vCPU-hours."]}}